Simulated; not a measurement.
{"formula": "Sr2ScReO6", "space_group": "P2_1/c", "property": "band gap", "method": {"name": "HSE06, without phonons or spin–orbit coupling", "program": "dft", "known_error": "In our one test on a magnet of a 4d or 5d metal HSE06's gap was about 2 eV wider than the measured one, and in 44 magnetic insulators of 3d metals it missed by 0.7 eV on average."}, "notes": ["Whether the gap is direct is judged in the zone of the magnetic cell, which is 4 times as large as the crystal's primitive cell and folds its bands.", "Spin–orbit coupling, which is left out, may change this gap.", "An atomic sphere holds only a third to three quarters of a 4d or 5d ion's spin.", "The remaining notes are on the crystal's structure and ground state.", "The magnetic orders were compared without spin–orbit coupling, which is strong on Re, and can change which is lowest.", "r²SCAN can choose the wrong magnetic order, or give one to a crystal that really has none."], "caution": "Some of these results are doubtful; see the notes after them.", "structure": {"cell": {"a": 5.703, "b": 5.668, "c": 9.771, "beta": 125.72}, "sites": [["Sr", "4e", 0.2457, 0.0107, 0.7501], ["Sc", "2a", 0, 0, 0], ["Re", "2d", 0.5, 0, 0.5], ["O", "4e", 0.2113, 0.2326, 0.4706], ["O", "4e", 0.3136, 0.0027, 0.2596], ["O", "4e", 0.2453, 0.7456, 0.4721]], "relaxed_in": "r²SCAN", "starting_structure": "a calculated one from the Open Quantum Materials Database"}, "values": {"band_gap_eV": 1.32, "gap_type": "indirect, but nearly direct", "least_direct_gap_eV": 1.34, "band_gap_with_spin_orbit_eV": null, "sizes_of_the_largest_moments_within_atomic_spheres_μB": {"Re": 0.9}}, "ground_state": {"method": "r²SCAN", "program": "dft", "energy_above_hull_meV_per_atom": 0, "band_gap_eV": 0.17, "band_gap_with_spin_orbit_eV": 0.15, "magnetic_order": "antiferromagnetic"}, "notes_on_the_results": {"notes": ["HSE06 can hold up moments and open a false gap in a compound of a 4d or 5d metal that is really a metal, as many ruthenates and molybdates are.", "HSE06 with spin–orbit coupling isn't set up here for magnets. The change that the coupling makes in r²SCAN would leave a gap of 1.30 eV, but what it does to this partly filled shell there needn't hold in HSE06.", "The remaining notes are on the crystal's structure and ground state.", "In its magnetic order, a distortion shifts atoms by up to 0.01 Å, which is averaged out in the structure that is given.", "The ground state's band edges weren't searched for again with spin–orbit coupling, so its gap with that may be too wide."]}, "run_times": {"this_property": ["HSE06 single point with band energies (80 atoms, 8 k-points, bands at 3 k-points, spin-polarised): 7.3 min on 32 vCPUs (Intel Xeon)."]}}